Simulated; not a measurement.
{"formula": "SrCu2Sb2", "space_group": "P4/nmm", "property": "pair of antisites", "of": {"defect": "Cu and Sb on each other's sites", "charge": 0}, "method": {"name": "r²SCAN supercell, relaxed in a fixed cell", "program": "dft", "known_error": "It wasn't checked against measurement; in our tests larger cells changed it by up to 0.52 eV, and may change it by more where the two atoms aren't neighbours or leave their sites."}, "notes": ["Two nearby atoms of unlike elements, from among Cu, Sb and Sr, were exchanged in a supercell of 50 atoms that repeats every 10.2 Å, and all atoms were relaxed in the fixed cell.", "An element's sites are numbered in the order in which the structure lists them.", "The values leave out spin–orbit coupling."], "caution": "The crystal's structure or ground state is in some doubt; see the notes after the results.", "values": {"energy_to_exchange_two_nearby_atoms_eV": 1.68}, "structure": {"origin_choice": 2, "cell": {"a": 4.557, "c": 10.802}, "sites": [["Sr", "2c", 0.25, 0.25, 0.2372], ["Cu", "2a", 0.75, 0.25, 0], ["Cu", "2c", 0.25, 0.25, 0.6328], ["Sb", "2b", 0.75, 0.25, 0.5], ["Sb", "2c", 0.25, 0.25, 0.8707]], "relaxed_in": "r²SCAN", "starting_structure": "a calculated one from the Materials Project"}, "ground_state": {"method": "r²SCAN", "program": "dft", "energy_above_hull_meV_per_atom": 0, "magnetic_order": "none"}, "notes_on_the_results": {"notes": ["The cheapest pair that stays exchanged is Cu2–Sb1 (2.69 Å), whose exchange takes 1.68 eV.", "The mean distance to the atoms that were nearest to each site goes from 2.67 to 2.90 Å with Sb on Cu2's site (4 Sb and 1 Cu, which end at 2.64 to 3.10 Å) and from 2.69 to 2.61 Å with Cu on Sb1's site (1 Sb and 3 Cu). The distances that shorten by 0.4 Å or more, to under 3.6 Å, are 2 Cu–Sb from 3.22 to 2.72 Å.", "The final run's finer k-points raised the swap's energy by 0.14 eV, which is included. A learned potential (PET-OMat) gave DFT its first guesses, and found no other low minimum by pushing the atoms around this pair, leaving aside any in which it goes back. Also relaxed: Cu1–Sb1 (5.40 Å), 0.41 eV higher; Cu1–Sr (5.70 Å) from a pushed guess, 2.01 eV higher; Cu1–Sb2 (5.28 Å), 2.39 eV higher; Cu2–Sb2 (5.23 Å), 2.57 eV higher; Cu1–Sr (5.70 Å) from its first guess, 2.57 eV higher. Part of that comparison is only on the relaxation's coarser k-points. Cu2–Sb2 (2.57 Å), Cu1–Sb2 (2.67 Å), Cu1–Sr (3.43 Å) and Cu2–Sr (3.51 Å) don't count, since on relaxing one of the two atoms goes back to its own site. Further pairs were relaxed only with that potential, which puts Sb1–Sr (3.64 Å), Sb2–Sr (3.43 Å) and Cu2–Sr (4.27 Å) higher, though it can misrank them.", "The remaining notes are on the crystal's structure and ground state.", "Learned potentials relaxed some other structures of this formula and put them higher, and DFT didn't calculate them, so one may still be lower."]}, "run_times": {"this_property": ["The learned potential PET-OMat, relaxations of a supercell with an antisite pair, 2 runs (50 atoms): 58 s (8 defect positions) and 70 s (4 defect positions) on 16 vCPUs (AMD EPYC).", "r²SCAN relaxation in a fixed cell, 12 runs (50 atoms, 18 k-points): from 65 s (6 steps) to 5.6 min (20 steps) on 16 vCPUs, summing to 30 min.", "r²SCAN single point, 23 runs (50 atoms): from 60 s (18 k-points, spin-polarised) to 12 min (144 k-points) on 16 vCPUs, summing to 67 min.", "r²SCAN single point, 2 runs (10 atoms): 14 s (90 k-points) and 80 s (720 k-points) on 4 vCPUs (Intel Xeon).", "Together these used 27 vCPU-hours.", "Its runs, timed or not, include those on the perfect crystal."]}}